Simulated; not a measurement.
{"formula": "In(SeO3)(OH)", "space_group": "P-1", "property": "surface energy and band edges", "of": {"face": "(0 0 1)", "termination": "2 O, with Se at 0.60 Å beneath it as cut"}, "method": {"name": "r²SCAN on a slab, with HSE06 for the band edges that are marked so", "program": "dft", "known_error": "In our tests on ten faces, ionisation energies were on average 0.4 eV off in HSE06 and 0.8 in r²SCAN, and up to 1.1 and 1.7 too low (MgO), and seven faces' affinities 0.3 and 0.4 eV off on average, and up to 0.9 and 1.2; the surface energy is untested."}, "notes": ["The band edges are the crystal's own, and leave out the face's states in the gap.", "The cut breaks 4.4 In–O (2.22 Å) bonds per nm², for the two new faces together.", "The slab is bare and stoichiometric. A learned potential (PET-OMat) chose its cut and starting positions, from which r²SCAN relaxed it, with its middle held. A reconstruction may have been missed.", "The remaining notes are on the crystal's structure and ground state.", "The gap in r²SCAN is typically 20 to 30% too narrow, by our tests."], "caution": "The crystal's structure or ground state is in some doubt; see the notes after the results.", "structure": {"cell": {"a": 5.686, "b": 8.051, "c": 8.171, "alpha": 87.96, "beta": 79.69, "gamma": 83.1}, "sites": [["In", "2i", 0.1075, 0.0211, 0.1857], ["In", "2i", 0.308, 0.6853, 0.4862], ["H", "2i", 0.1564, 0.2393, 0.3918], ["H", "2i", 0.4873, 0.0792, 0.6972], ["Se", "2i", 0.102, 0.3596, 0.765], ["Se", "2i", 0.4285, 0.7297, 0.8817], ["O", "2i", 0.0082, 0.2146, 0.3598], ["O", "2i", 0.1432, 0.1565, 0.7074], ["O", "2i", 0.151, 0.5647, 0.3056], ["O", "2i", 0.1677, 0.8656, 0.959], ["O", "2i", 0.3269, 0.4367, 0.615], ["O", "2i", 0.3549, 0.8826, 0.3148], ["O", "2i", 0.36, 0.1806, 0.0469], ["O", "2i", 0.4737, 0.7852, 0.678]], "relaxed_in": "r²SCAN", "starting_structure": "a calculated one from the Materials Project", "slab": {"atoms": 84, "thickness_A": 24.1, "surface_cell": {"a": 5.69, "b": 8.05, "gamma": 83.1}}}, "values": {"surface_energy_J_per_m2": 0.3, "ionisation_energy_eV": 7.46, "electron_affinity_eV": 3.22, "ionisation_energy_hse06_eV": 8.09, "electron_affinity_hse06_eV": 2.92, "gap_at_face_eV": 4.0, "filled_surface_states_above_valence_top_eV": 0.24, "tensile_surface_stress_averaged_over_directions_N_per_m": 0.1, "outer_atoms_move_out_from_slab_middle_A": {"O": -0.02}}, "ground_state": {"method": "r²SCAN", "program": "dft", "energy_above_hull_meV_per_atom": 0, "magnetic_order": "none"}, "notes_on_the_results": {"notes": ["The remaining notes are on the crystal's structure and ground state.", "Learned potentials relaxed some other structures of this formula and put them higher, and DFT didn't calculate them, so one may still be lower."]}, "run_times": {"this_property": ["The learned potential PET-OMat, first guess at the structure, which DFT may not use (28 atoms): 6 s on 4 vCPUs (AMD EPYC).", "The learned potential PET-OMat, screening and relaxations of candidate slabs, 3 runs (at most 128 atoms): from 2.7 min (1 face) to 11 min (12 faces) on 16 vCPUs, summing to 18 min.", "r²SCAN relaxation in a fixed cell, 6 runs (6 k-points, cell with vacuum): from 40 s (56 atoms, 6 steps) to 2.2 min (84 atoms, 10 steps) on 16 vCPUs (Intel Xeon), summing to 6.4 min.", "r²SCAN single point, 12 runs: from 7 s (28 atoms, 48 k-points) to 69 s (84 atoms, 12 k-points, cell with vacuum) on 16 vCPUs (Intel Xeon), summing to 6.1 min.", "r²SCAN single point with band energies, 3 runs (84 atoms, cell with vacuum): from 80 s to 1.9 min (both of those: 12 k-points, bands at 29 k-points) on 16 vCPUs (Intel Xeon), summing to 4.9 min.", "r²SCAN single point with band energies, 2 runs (28 atoms, bands at 1 k-point): 18 s (18 k-points) and 22 s (24 k-points) on 4 vCPUs (Intel Xeon).", "HSE06 single point, 4 runs: from 37 s (28 atoms, 18 k-points) to 2.7 min (56 atoms, 6 k-points, cell with vacuum) on 16 vCPUs (Intel Xeon), summing to 7.0 min.", "Together these used 11 vCPU-hours.", "These runs were for 3 cuts of its faces together."]}}